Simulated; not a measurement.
{"formula": "CsReBr4", "space_group": "Pbca", "property": "refractive index and optical absorption", "method": {"name": "r²SCAN+rVV10 by independent particles, moved to HSE06's gap, without excitons, local fields, phonons or spin–orbit coupling", "program": "dft", "known_error": "We have no test on magnets, and in our tests on 54 other crystals with direct gaps over 1.2 eV, it missed the refractive index measured below the gap by 3% on average."}, "notes": ["In a magnet one shift for all transitions is crude, and those within an ion's own shell, which colour many such crystals, are missing. If p, d or f levels of Re form a band edge, spin–orbit coupling mixes them, which can brighten a weak or forbidden transition, though not one that parity forbids.", "Spin–orbit coupling, which is left out, may change the gap and this spectrum.", "The onsets share the error of HSE06's gap. In our one test on a magnet of a 4d or 5d metal HSE06's gap was about 2 eV wider than the measured one, and in 44 magnetic insulators of 3d metals it missed by 0.7 eV on average.", "Coordinates of k are in the reciprocal axes of the conventional cell.", "The remaining notes are on the crystal's structure and ground state.", "Without a U, the gap in r²SCAN+rVV10 of a compound with moments on an open d shell can be several times too narrow.", "The magnetic orders were compared without spin–orbit coupling, which is strong on Re, and can change which is lowest.", "r²SCAN+rVV10 can choose the wrong magnetic order, or give one to a crystal that really has none."], "structure": {"cell": {"a": 10.314, "b": 12.296, "c": 12.778}, "sites": [["Cs", "8c", 0.1753, 0.1998, 0.1398], ["Re", "8c", 0.0599, 0.0156, 0.4286], ["Br", "8c", 0.0304, 0.2139, 0.3964], ["Br", "8c", 0.0868, 0.0094, 0.7245], ["Br", "8c", 0.1482, 0.6647, 0.8803], ["Br", "8c", 0.2206, 0.5587, 0.4972]], "relaxed_in": "r²SCAN+rVV10", "starting_structure": "a measured one from the Crystallography Open Database"}, "values": {"refractive_index_at_long_wavelengths": 2.05, "electronic_permittivity": 4.21, "refractive_index_at_589_nm": 2.18, "refractive_index_at_589_nm_by_polarisation": {"along a": 2.17, "along b": 2.19, "along c": 2.19}, "birefringence_at_long_wavelengths": 0.011, "birefringence_at_589_nm": 0.013, "abbe_number": null, "onset_of_direct_absorption_at_1_per_μm_eV": 2.55, "onset_above_band_gap_eV": 0.04, "onset_of_direct_absorption_at_10_per_μm_eV": 2.61, "direct_absorption_at_589_nm_per_μm": 0, "efficiency_of_an_ideal_solar_cell_0.5_μm_thick_by_direct_absorption_percent": 7.8}, "ground_state": {"method": "r²SCAN+rVV10", "program": "dft", "energy_above_hull_meV_per_atom": 52, "magnetic_order": "antiferromagnetic"}, "notes_on_the_results": {"notes": ["Every transition is moved up by 1.01 eV, which makes the least direct gap 2.55 eV, as in HSE06. The band gap in HSE06 is 2.51 eV, and without phonons nothing is absorbed between the two.", "The transition across r²SCAN+rVV10's least direct gap, at a point near k = (0, 0.17, 0), is weak: its Kane energy 2|p|²/m is 0.12 eV, as a mean over polarisations (0.11 along a, 0.07 along b and 0.19 along c). That is summed over the 3 transitions within about 0.03 eV of the lowest. The first transition at that point whose mean Kane energy is 1 eV or more lies 1.91 eV higher. But absorption is strong just above that gap, so the transition across the least direct gap doesn't describe the edge.", "The polarisations' onsets lie close together: their spread, from where one reaches 1 per μm to where all do, is 0.01 eV.", "Up to 10 eV, the mean ε₂, smoothed by 0.1 eV, has 9 peaks, of which the lowest in energy and the most prominent are 1.6 at 2.7 eV, 5.0 at 4.7 eV, 5.1 at 8.0 eV and 4.0 at 9.4 eV.", "The mean index rises by 0.3875 from 656 to 486 nm, for an Abbe number of 3.0, which doesn't count, since the crystal absorbs at or near those wavelengths.", "Sunlight (AM1.5G) offers 6.1 mA/cm² above the band gap of 2.51 eV, of which a film 500 nm thick on a mirror, with no reflection at its front, absorbs 3.9. With only the radiative loss of a perfect absorber with that gap, a film's efficiency would be 7.8%."]}, "run_times": {"this_property": ["HSE06 single point with band energies (48 atoms, 2 k-points, bands at 7 k-points, spin-polarised): 1.9 min on 32 vCPUs (AMD EPYC).", "r²SCAN+rVV10 single point with independent-particle optics (48 atoms, 36 k-points, 524 bands, k·p interpolation between the k-points, spin-polarised): 7.3 min on 16 vCPUs (AMD EPYC).", "r²SCAN+rVV10 single point with independent-particle optics (48 atoms, 36 k-points, 1 k-point for the optics, 134 empty bands, spin-polarised): 8.6 min on 16 vCPUs (AMD EPYC).", "Together these used 5.2 vCPU-hours."]}}